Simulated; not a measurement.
{"formula": "Fe3Co3Si2", "space_group": "Pmmm", "property": "magnetic moments under pressure", "method": {"name": "r²SCAN, from cells of slightly less and more volume with the shape and atoms relaxed, at 0 K", "program": "dft", "known_error": "In our tests of r²SCAN on three strongly magnetic metals, the net moment's fall with pressure was within 12% of the measured one in two of them, but three times too small in YFe₂, and in 29 crystals whose d ln m/d ln V was 1 or more, another meta-GGA found no magnetic order in half, and typically differed by a factor of two in the rest."}, "notes": ["The remaining notes are on the crystal's structure and ground state.", "r²SCAN puts the magnetic metals Cr, Fe and Co too low in energy beside many of their compounds, so one that has been made can seem unstable, most of all where that element is among its competing phases.", "r²SCAN can give a metal moments that are too large, or that the real one lacks, and can choose the wrong order."], "caution": "The crystal's structure or ground state is in some doubt; see the notes after the results.", "structure": {"cell": {"a": 3.926, "b": 3.915, "c": 5.682}, "sites": [["Fe", "1a", 0, 0, 0], ["Fe", "2s", 0.5, 0, 0.2488], ["Co", "1c", 0, 0, 0.5], ["Co", "1f", 0.5, 0.5, 0], ["Co", "1h", 0.5, 0.5, 0.5], ["Si", "2r", 0, 0.5, 0.2487]], "relaxed_in": "r²SCAN", "starting_structure": "a calculated one from the Alexandria database"}, "values": {"log_moment_slope_with_log_volume": 0.53, "hydrostatic_bulk_modulus_GPa": 226}, "ground_state": {"method": "r²SCAN", "program": "dft", "energy_above_hull_meV_per_atom": 65, "magnetic_order": "ferromagnetic"}, "notes_on_the_results": {"notes": ["With 2% less and more volume (steps of 0.02 in ln V), and the shape and atoms relaxed, in the same magnetic order, the pressure changes by +4.75 and −4.28 GPa, which is a bulk modulus of 226 GPa. Each 1% of volume changes a by 0.30%, b by 0.30% and c by 0.39%.", "The integral of the spin density's size, which is 1.59 μB per atom, changes by −1.01% when squeezed and by +1.12% when stretched, so d ln m/d ln V is 0.53. The net moment changes by −0.061 and +0.076 μB per formula unit.", "The remaining notes are on the crystal's structure and ground state.", "The crystal lies 65 meV per atom above another structure of this formula, one from the Materials Project in space group R3m."]}, "run_times": {"this_property": ["r²SCAN relaxation in a fixed cell, 8 runs (8 atoms, 972 k-points, spin-polarised): from 13 s (1 step) to 27 s (3 steps) on 16 vCPUs, summing to 2.9 min."]}}